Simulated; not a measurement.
{"formula": "InAl2Sb3", "space_group": "Cc", "property": "point defect", "of": {"defect": "Mg on Al's site", "site": ["Al", "4a", 0.0003, 0.253, 0.5006]}, "method": {"name": "HSE06 supercell at one k-point, with the atoms held where r²SCAN+rVV10 left them after a search in PBEsol, and corrected for its size", "program": "VASP 6.6.1, with our DFT code for the band gap and the permittivities, and pydefect 0.10.1 for the correction", "known_error": "Only two deep acceptors' levels were checked, which were 0.06 and 0.13 eV deeper than measured."}, "notes": ["Only the nearest neighbours are listed, so longer bonds may be left out.", "A shallow level's depth isn't the hybrid's own, since the model takes its mass and permittivity from the study in r²SCAN.", "The remaining notes are on the crystal's structure and ground state.", "The gap in r²SCAN+rVV10 is typically 20 to 30% too narrow, by our tests.", "With spin–orbit coupling a gap in r²SCAN+rVV10 is usually too narrow, so it needn't be nearer the real one than the gap without."], "caution": "Some of these results are doubtful; see the notes after them.", "structure": {"cell": {"a": 7.675, "b": 13.308, "c": 7.675, "beta": 109.31}, "sites": [["In", "4a", 0, 0.0856, 0], ["Al", "4a", 0.0003, 0.253, 0.5006], ["Al", "4a", 0.0006, 0.4171, 1.0001], ["Sb", "4a", 0.1111, 0.4177, 0.3686], ["Sb", "4a", 0.1311, 0.2583, 0.8701], ["Sb", "4a", 0.1344, 0.0909, 0.3869]], "relaxed_in": "r²SCAN+rVV10", "starting_structure": "a calculated one from the Alexandria database"}, "values": {"host_band_gap_eV": 1.62, "stable_charges": [0, -1], "transition_levels": [{"charges": "0/-1", "above_valence_band_eV": 0.03, "below_conduction_band_eV": 1.59, "kind": "shallow acceptor"}]}, "ground_state": {"method": "r²SCAN+rVV10", "program": "our DFT code", "energy_above_hull_meV_per_atom": 1, "magnetic_order": "none"}, "notes_on_the_results": {"notes": ["Charges from +1 to −1 were calculated, in a supercell of 48 atoms whose images lie 11.7 Å apart. There, at one mean-value k-point, away from Γ, VASP relaxed nine defect structures with PBEsol, and then, with r²SCAN+rVV10, the best at each charge that the defect held. A relaxation stops, often at its first step in the second functional, once it is predicted to gain under 4 meV more in the first or 8 meV in the second, and that gain is counted. One that runs out of steps may have up to 50 meV left. The size correction (after Kumagai and Oba) uses a static permittivity of 12.8 to 12.9 by axis. Of two sites it is on the one that is lowest at a charge of −1, by 0.04 eV in PBEsol. Its other charges were started only there, and on another site its levels may differ.", "VASP then ran HSE06 on two of the defect's structures and on the perfect cell, with the atoms held. Those are the states that were stable in r²SCAN or might become so, and the hybrid hasn't tested any other charge. The valence-band top is the perfect cell's highest level, moved by r²SCAN's step from its k-point to the true top, and the gap of 1.6 eV is HSE06's by our DFT code. These values leave out spin–orbit coupling, which narrows the ground state's gap by 0.21 eV.", "As the Fermi level rises through the gap, the defect's charge goes from 0 to −1. (0/−1) is shallow: no deeper state of its hole was found, and a hydrogen-like model with a calculated band mass of 0.35 free-electron masses binds it by roughly 0.029 eV. No positive state was found to be stable in the gap.", "Counting from the valence-band top, the study from r²SCAN+rVV10's energies, in the same gap, has (0/−1) shallow, about 0.029 eV from the valence-band top by a hydrogen-like model.", "At a charge of −1, it has 4 Sb at 2.75 Å, where Al had 4 Sb at 2.67 Å.", "In HSE06 some of the charge is in a band at a charge of 0, so that state is left out.", "These further numbers aren't settled. A state at a charge of 0 isn't counted, since some of the charge is in a band. If it is counted, then by HSE06's own states, at 0 and −1, (0/−1) lies 0.17 eV above the valence-band top. The energy of so spread a hole depends on the cell. At its one k-point, the perfect crystal's highest filled level lies 0.09 eV below the valence-band top, and the hole gains up to 0.09 eV by exchange with itself."]}, "run_times": {"this_property": ["Our DFT code, r²SCAN single point, 2 runs (12 atoms): 11 s (3×3×3 k-mesh) and 29 s (5×5×5 k-mesh) on 4 vCPUs (AMD EPYC).", "Our DFT code, r²SCAN single point with band energies (12 atoms, 3×3×3 k-mesh, bands at 72 k-points): 20 s on 16 vCPUs (AMD EPYC).", "Our DFT code, r²SCAN single point with band energies, 3 runs (12 atoms): from 13 s (3×3×3 k-mesh, bands at 8 k-points) to 20 s (4×4×4 k-mesh, bands at 4 k-points) on 4 vCPUs (AMD EPYC), summing to 53 s.", "Our DFT code, HSE06 single point with band energies (12 atoms, 36 k-points, bands at 2 k-points): 2.5 min on 16 vCPUs (AMD EPYC).", "Our DFT code, r²SCAN DFPT Γ-point phonons, permittivity and Born charges with their ground state (12 atoms, 4×4×4 k-mesh, 6×6×6 k-mesh for the density and further k-points of its own for the field's response): 7.3 min on 16 vCPUs (AMD EPYC).", "pydefect, finite-size charge corrections, 9 runs: 2 to 3 s each on 4 vCPUs (AMD EPYC), summing to 19 s.", "Its runs, timed or not, include those on the perfect crystal, and the semilocal search for the defect's structures."]}}